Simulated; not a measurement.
{"formula": "Li2CeNdSe4", "space_group": "P2/m", "property": "magnetic ground state among collinear orders", "method": {"name": "r²SCAN+rVV10", "program": "our DFT code", "known_error": "On compounds of Ce, Yb and the actinides in our tests, it told rightly whether a magnet has a net moment or is an antiferromagnet in 29 of 41, and gave moments to 30 of 43 that have no magnetic order. Its competing phases and elements may have used any of our builds. Put on one zero, their energies agreed within 0.13 meV per atom in nine of ten, but about one magnetic run in fifty ended in another state."}, "notes": ["The moments are spins alone, and a site's is that within a sphere whose radius is about 0.4 of its atom's shortest bond.", "Nd is calculated as trivalent, with its 4f electrons held in the core, so their moment and levels are left out. Its PAW file is pslibrary's, regenerated with an added f projector that was set by agreement with VASP.", "r²SCAN leaves the 4f electron of trivalent Ce at the Fermi level, which can make an insulator a metal. A partly filled 4f shell has several states in r²SCAN, and a calculation can end in one that is up to 0.1 eV per atom above the lowest.", "Beside the open 4f shell of trivalent Ce, Eu or Yb, the gap in r²SCAN+rVV10 usually opens at the 4f levels, and was 4 to 8 times too narrow in our tests on five oxides.", "The moment on Ce is the spin alone, without the orbital moment, which opposes the spin and is usually larger."], "caution": "Some of these results are doubtful; see the notes after them.", "values": {"magnetic_order_without_the_4f_moments_of_Nd": "antiferromagnetic", "kind_of_order_is_decided_in_this_method": false, "net_moment_without_the_4f_moments_of_Nd_μB_per_formula_unit": 0.0, "site_moments_without_the_4f_moments_of_Nd_μB": {"Ce": [1.01, -1.01]}, "list_of_orders": [{"order": "the ground state's order (spins opposed in all of the Ce–Ce pairs at 4.21 Å, none at 6.90 Å and none at 7.28 Å)", "energy_meV_per_magnetic_atom": -0.5}, {"order": "spins opposed in all of the Ce–Ce pairs at 4.21 Å, all at 6.90 Å and none at 7.28 Å", "energy_meV_per_magnetic_atom": -0.4}, {"order": "spins opposed in all of the Ce–Ce pairs at 4.21 Å, none at 6.90 Å and all at 7.28 Å", "energy_meV_per_magnetic_atom": -0.2}, {"order": "spins opposed in none of the Ce–Ce pairs at 4.21 Å, all at 6.90 Å and none at 7.28 Å", "energy_meV_per_magnetic_atom": -0.2}, {"order": "parallel spins", "energy_meV_per_magnetic_atom": 0}]}, "structure": {"cell": {"a": 6.903, "b": 4.205, "c": 7.285, "beta": 110.56}, "sites": [["Li", "1a", 0, 0, 0], ["Li", "1f", 0, 0.5, 0.5], ["Ce", "1e", 0.5, 0.5, 0], ["Nd", "1g", 0.5, 0, 0.5], ["Se", "2m", 0.2396, 0, 0.7452], ["Se", "2n", 0.2398, 0.5, 0.2479]], "relaxed_in": "r²SCAN+rVV10", "starting_structure": "a calculated one from the Alexandria database"}, "ground_state": {"method": "r²SCAN+rVV10", "program": "our DFT code", "energy_above_hull_meV_per_atom": 13}, "notes_on_the_results": {"notes": ["By their coarse meshes of k-points, the list's energies can be several meV off.", "The magnetic order is undecided, since the lowest states are too close to rank with confidence. One of them has a net moment of 1.0 μB per formula unit, and the values are for another. Spins are opposed in all of the Ce–Ce pairs at 4.21 Å. The spins form alternating (010) layers, 4.2 Å apart.", "This is the lowest state found from nine collinear starts. The list's distances and energies, per Ce, are from rougher runs with fewer k-points, on the structure relaxed from parallel spins. With the full k-points, and relaxed only where that promised a gain, this state lies 0.3 meV per Ce below parallel spins. Relaxing this order promised next to no gain, so its structure is the one to which the parallel start relaxed. The gap depends on the order: in r²SCAN+rVV10 and on the same k-points, another state, with a net moment of 1.0 μB per formula unit, has a gap that is 0.07 eV narrower. The list leaves out further states, from −0.1 up."]}}